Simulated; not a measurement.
{"formula": "Rb2MgPa2Te6", "space_group": "C2/m", "property": "altermagnetism and spin splitting", "method": {"name": "r²SCAN+rVV10", "program": "dft", "known_error": "Its classing of a given order agreed with a second analysis for all 137 antiferromagnets in our tests, so it is as sure as the calculated order and structure."}, "notes": ["These values belong to the calculated collinear order, which may well not be the real one, and another order would have others.", "The values leave out spin–orbit coupling.", "The remaining notes are on the crystal's structure and ground state.", "Few compounds of Pa have been made, so a missing competing phase is likelier than usual.", "A partly filled 5f shell has several states in r²SCAN, and a calculation can end in one that is up to 0.1 eV per atom above the lowest, with another gap and another ranking of the magnetic orders.", "The moments on protactinium are the spins alone, without the orbital moment, which opposes the spin and is usually as large or larger. The real moments on protactinium, and their order, may be quite different, or they may vanish.", "With moments on an open 5f shell, the gap in r²SCAN+rVV10 was typically one to two thirds of HSE06's in our tests, both without spin–orbit coupling, which may narrow them.", "With spin–orbit coupling a gap in r²SCAN+rVV10 is usually too narrow, so it needn't be nearer the real one than the gap without.", "r²SCAN+rVV10 can choose the wrong magnetic order, or give one to a crystal that really has none."], "values": {"is_altermagnet": false, "largest_spin_moment_within_a_sphere_μB": 1.07}, "structure": {"cell": {"a": 7.663, "b": 13.233, "c": 8.99, "beta": 106.71}, "sites": [["Rb", "4g", 0, 0.1681, 0], ["Mg", "2c", 0, 0, 0.5], ["Pa", "4h", 0, 0.3327, 0.5], ["Te", "4i", 0.2625, 0, 0.301], ["Te", "8j", 0.2326, 0.1627, 0.6999]], "relaxed_in": "r²SCAN+rVV10", "starting_structure": "a calculated one from the Alexandria database"}, "ground_state": {"method": "r²SCAN+rVV10", "program": "dft", "energy_above_hull_meV_per_atom": 30, "magnetic_order": "antiferromagnetic"}, "notes_on_the_results": {"notes": ["In the calculated order, spins are opposed in all of the Pa–Pa pairs at 4.41 Å and in all at 4.43 Å. The real crystal's pattern can be another.", "It isn't an altermagnet, since an inversion takes one spin's atoms to the other's, which makes the two spins' bands the same at every k-point. None of the orders that were searched is one."]}}